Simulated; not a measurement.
{"material": "amorphous SiO₂/largely crystalline HfO₂ with an oxide layer of 50% Ga and 50% Sc, at 3.6×10¹⁴ cations/cm²", "family": "thinner and thicker dipole layers between amorphous silica and largely crystalline hafnia", "design": {"dopant": "Sc", "codopant": "Ga", "share": 50, "cations": 4}, "added_cations_1e14_per_cm2": {"Ga": 1.81, "Sc": 1.81}, "method": "Learned potentials made this structure. NEP89 quenched the two films, and PET-MAD relaxed them, and then, with every mass set to 25 u, melted the middle of the stack at 5000 K, held it at 3200 K for 4.5 ps, cooled it to 1400 K in 9 ps and then to 100 K, and relaxed it. r²SCAN at 500 eV (PAW, Γ point, dipole correction) then relaxed it for up to 12 steps, towards 0.12 eV/Å. Atoms tagged 0 stayed where the potentials put them, and those tagged 2 moved as one body. The undoped stacks' and crystalline oxides' values were calculated beforehand in the DFT code, with the same PAW files. A threshold shift is the vacuum step of a blank, which is the same stack with a layer of HfO₂, less this stack's. The blank's layer has as many cations as this one. What HSE06 adds to the blank is taken from a blank with eight. No cell was tested for whether bonds still join the silica to the hafnia.", "check_against_measurements": "At this dose the method failed its check. With La, Al and Y, mean shifts from the blank were 0.165 V off, where predicting no shift gives 0.166, though the three came out in the measured order. From the stack with no layer, which wasn't the check's zero, they were 0.05 V off. The measured values were interpolated or scaled from other doses, and the other elements and quantities are unchecked at this one. No measured shift was compared for Ga. Measured with Sc alone, in other stacks: −0.05 V for a whole film of its oxide, with fixed charge taken out (Adachi et al., ECS Transactions 11(4), 157, 2007).", "limits": "There is no silicon channel, gate metal or fixed charge, and the layer was put at the interface by hand. The potentials have no explicit long-range electrostatics. PET-MAD's energies favour large dipoles more than r²SCAN's do, so it probably exaggerates differences between layers. The slab's free faces can set its gap. The melt's height is fixed by an assumed volume for each oxide, which the added thickness mostly repeats.", "note": "This is one small glass. Its step scatters from glass to glass by 0.6 to 1.2 V, depending on the layer, so only the mean of many is a prediction. A state's shares are as the DFT code divides it among the atoms, and another division would give other shares.", "zero_of_the_shifts": "The blank only adds HfO₂ to HfO₂, which should shift nothing, yet its vacuum step lies 0.21 ± 0.05 V from that of the stack with no layer, for an unknown cause. So the zero of these shifts is unsure by about that much, and those from the blank were mostly more negative than the measured ones. This layer's mean shift is negative from the blank and positive from the stack with no layer, so the calculation doesn't show which way it moves a threshold.", "threshold_shift_of_all_cells_V": {"mean": -0.055, "standard_error": 0.077, "cells": 127, "mean_from_the_stack_with_no_layer": 0.153}, "r2SCAN": {"vacuum_step_hafnia_less_silica_eV": -0.158, "slab_gap_eV": 3.621, "highest_filled_state_shares": {"O": 0.95, "Si": 0.0, "Hf": 0.05, "Sc": 0.0, "Ga": 0.0}, "lowest_empty_state_shares": {"O": 0.19, "Si": 0.03, "Hf": 0.02, "Sc": 0.75, "Ga": 0.0}, "threshold_shift_V": -1.03, "largest_force_left_eV_per_angstrom": 0.093, "dopants": {"Ga": {"effective_coordination_number": 4.09, "oxygen_bond_angstrom": 1.866, "share_of_its_oxygens_on_Si": 0.67, "share_of_its_oxygens_on_Hf": 0.67}, "Sc": {"effective_coordination_number": 4.65, "oxygen_bond_angstrom": 2.104, "share_of_its_oxygens_on_Si": 0.36, "share_of_its_oxygens_on_Hf": 0.64}}, "Si_O_Si_bridges": 37, "oxygens_on_one_Si": 21, "O_O_bonds": 0}, "structure_from_the_learned_potentials": {"cell_angstrom": [10.5, 10.5, 28.0], "elements": "O O O O O O Si O O O O O Si Si O O Si O O Si O O Si Si O O O Si O Si Si O O O O O Si O O O Si O O Si Si Si O Si Si Si Si Si O O Si Si O O O O O Si O O Si O O O O O O O Hf O Hf Hf O Hf Hf Hf O Hf O O O O O O O Hf Hf O Hf Hf O O O O Hf O O O Hf O O O O Hf O O O O O Hf O O O Hf Hf Hf O Hf O O O Hf Hf O O O O O O O O O O Hf Hf O O O Hf O Sc O O O O Ga O Sc O Ga", "tags": "1101110100001111010000111111010101100110101000101111100111111001100000012111212122221221212121112122112121121112211121111222212211221222212111221111111111", "positions_angstrom": [[9.663, 4.452, 10.445], [3.992, 0.245, 14.674], [5.738, 10.232, 6.473], [4.54, 9.457, 12.196], [2.7, 4.713, 13.209], [5.505, 0.616, 10.437], [6.43, 6.566, 7.702], [1.845, 5.377, 10.452], [1.25, 0.537, 7.586], [0.655, 1.933, 5.466], [3.642, 8.702, 6.912], [6.142, 5.999, 9.223], [0.942, 8.755, 15.633], [5.846, 5.713, 10.725], [10.056, 1.271, 9.24], [5.853, 1.157, 13.008], [0.728, 7.141, 8.103], [5.042, 2.917, 8.939], [9.621, 7.134, 5.556], [8.644, 1.46, 8.441], [10.139, 5.967, 7.86], [3.02, 0.403, 5.794], [3.863, 4.142, 12.293], [2.025, 2.019, 11.447], [4.527, 7.479, 13.881], [8.314, 3.008, 12.326], [6.971, 2.927, 14.607], [3.616, 4.887, 16.442], [0.461, 9.756, 5.361], [5.82, 0.021, 11.914], [0.999, 1.764, 8.623], [4.398, 5.058, 11.04], [2.16, 6.698, 7.45], [1.241, 7.593, 9.598], [7.08, 4.72, 11.212], [4.944, 6.432, 6.987], [1.363, 0.512, 5.97], [7.959, 2.568, 9.547], [9.716, 3.501, 14.831], [7.773, 0.113, 8.215], [4.83, 1.455, 9.267], [8.379, 9.39, 6.044], [5.202, 3.842, 13.142], [7.14, 9.61, 7.101], [4.124, 10.233, 6.851], [3.674, 7.267, 7.622], [3.48, 2.642, 11.771], [10.28, 2.947, 6.451], [2.588, 6.891, 10.223], [4.549, 7.801, 12.328], [8.126, 9.239, 13.192], [8.313, 3.58, 10.783], [0.258, 5.533, 12.622], [0.056, 8.493, 7.507], [9.87, 8.713, 6.054], [1.667, 1.386, 15.966], [1.874, 0.622, 12.215], [3.07, 7.485, 11.656], [4.26, 6.386, 16.434], [1.573, 10.3, 15.419], [9.142, 8.09, 12.693], [9.252, 5.818, 6.504], [8.962, 2.128, 6.989], [5.81, 7.09, 11.589], [0.573, 4.708, 11.261], [9.746, 4.379, 5.86], [3.961, 7.389, 9.217], [6.796, 8.162, 7.765], [7.65, 5.815, 6.909], [4.055, 0.388, 8.344], [0.745, 3.134, 7.766], [2.066, 1.848, 9.814], [5.284, 6.692, 21.109], [8.855, 1.624, 18.82], [4.521, 10.286, 16.569], [6.12, 7.192, 15.198], [5.283, 2.808, 22.582], [7.047, 7.866, 18.337], [3.533, 4.104, 22.212], [1.045, 4.392, 14.439], [1.784, 2.808, 22.585], [7.035, 9.355, 22.21], [0.034, 0.325, 20.824], [7.033, 2.854, 20.628], [8.304, 1.343, 16.213], [5.286, 8.06, 22.58], [5.283, 0.0, 22.634], [1.224, 8.285, 14.084], [3.531, 2.853, 20.627], [5.087, 2.195, 14.586], [3.534, 9.354, 22.21], [7.439, 6.714, 16.73], [7.031, 4.104, 22.212], [10.444, 2.855, 18.501], [5.744, 1.337, 16.352], [1.736, 2.074, 19.051], [3.534, 0.326, 20.82], [5.294, 1.667, 18.901], [8.781, 6.69, 21.11], [0.037, 8.104, 20.624], [10.024, 4.5, 17.651], [5.574, 8.601, 16.691], [0.034, 9.352, 22.211], [0.182, 9.696, 18.486], [3.535, 5.577, 20.823], [2.07, 4.908, 16.002], [1.866, 6.84, 19.027], [1.783, 6.69, 21.108], [7.246, 5.664, 14.351], [7.13, 8.654, 14.337], [7.333, 3.846, 17.309], [8.784, 8.059, 22.581], [8.783, 0.001, 22.639], [8.637, 1.942, 14.312], [3.611, 4.457, 18.034], [3.482, 9.48, 18.028], [0.034, 2.852, 20.63], [0.198, 7.796, 18.462], [9.313, 10.43, 17.276], [7.053, 2.084, 17.805], [3.04, 1.477, 16.857], [5.285, 1.441, 21.11], [3.535, 8.103, 20.625], [1.783, 5.25, 22.635], [5.283, 5.25, 22.637], [3.555, 7.553, 18.127], [1.783, 1.44, 21.112], [8.785, 2.809, 22.585], [5.307, 7.029, 18.98], [1.643, 7.906, 16.796], [8.78, 5.25, 22.638], [7.032, 5.576, 20.822], [8.857, 7.092, 18.93], [7.037, 8.105, 20.624], [1.783, 8.058, 22.579], [7.036, 0.328, 20.822], [1.784, 10.499, 22.638], [3.563, 2.6, 18.541], [0.032, 4.104, 22.214], [4.415, 3.732, 15.668], [7.652, 9.741, 18.034], [9.887, 8.88, 16.077], [8.785, 1.441, 21.113], [0.031, 5.576, 20.824], [2.631, 9.877, 13.455], [7.186, 9.673, 11.9], [0.912, 3.17, 11.786], [8.92, 0.084, 13.671], [0.339, 1.559, 16.891], [7.014, 4.262, 13.239], [10.235, 6.026, 15.097], [8.649, 5.047, 16.206], [1.696, 2.385, 14.725], [10.25, 7.066, 13.612]]}, "structure_after_r2SCAN": {"cell_angstrom": [10.5, 10.5, 28.0], "elements": "O O O O O O Si O O O O O Si Si O O Si O O Si O O Si Si O O O Si O Si Si O O O O O Si O O O Si O O Si Si Si O Si Si Si Si Si O O Si Si O O O O O Si O O Si O O O O O O O Hf O Hf Hf O Hf Hf Hf O Hf O O O O O O O Hf Hf O Hf Hf O O O O Hf O O O Hf O O O O Hf O O O O O Hf O O O Hf Hf Hf O Hf O O O Hf Hf O O O O O O O O O O Hf Hf O O O Hf O Sc O O O O Ga O Sc O Ga", "tags": "1101110100001111010000111111010101100110101000101111100111111001100000012111212122221221212121112122112121121112211121111222212211221222212111221111111111", "positions_angstrom": [[9.875, 4.346, 10.388], [4.31, 0.094, 14.624], [5.738, 10.232, 6.473], [4.719, 9.33, 12.137], [2.967, 4.61, 13.108], [5.631, 0.481, 10.361], [6.43, 6.566, 7.702], [1.998, 5.314, 10.368], [1.25, 0.537, 7.586], [0.655, 1.933, 5.466], [3.642, 8.702, 6.912], [6.142, 5.999, 9.223], [1.275, 8.672, 15.556], [6.008, 5.612, 10.719], [10.062, 1.25, 9.228], [6.043, 1.034, 12.909], [0.728, 7.141, 8.103], [5.218, 2.828, 8.88], [9.621, 7.134, 5.556], [8.644, 1.46, 8.441], [10.139, 5.967, 7.86], [3.02, 0.403, 5.794], [4.107, 3.973, 12.221], [2.172, 1.933, 11.418], [4.727, 7.416, 13.904], [8.524, 2.941, 12.256], [7.263, 2.764, 14.526], [3.963, 4.796, 16.372], [0.461, 9.756, 5.361], [5.999, -0.114, 11.832], [0.999, 1.764, 8.623], [4.603, 4.879, 10.969], [2.16, 6.698, 7.45], [1.259, 7.545, 9.615], [7.311, 4.705, 11.145], [4.944, 6.432, 6.987], [1.363, 0.512, 5.97], [8.01, 2.584, 9.512], [10.061, 3.382, 14.718], [7.773, 0.113, 8.215], [4.956, 1.381, 9.24], [8.379, 9.39, 6.044], [5.451, 3.672, 13.061], [7.14, 9.61, 7.101], [4.124, 10.233, 6.851], [3.674, 7.267, 7.622], [3.668, 2.498, 11.671], [10.28, 2.947, 6.451], [2.642, 6.862, 10.217], [4.688, 7.676, 12.342], [8.338, 9.138, 13.063], [8.488, 3.545, 10.74], [0.496, 5.478, 12.56], [0.056, 8.493, 7.507], [9.87, 8.713, 6.054], [2.08, 1.307, 15.89], [2.034, 0.532, 12.172], [3.2, 7.374, 11.662], [4.683, 6.261, 16.39], [1.895, 10.23, 15.335], [9.366, 7.98, 12.603], [9.252, 5.818, 6.504], [8.962, 2.128, 6.989], [5.942, 6.951, 11.624], [0.766, 4.629, 11.22], [9.746, 4.379, 5.86], [3.961, 7.389, 9.217], [6.796, 8.162, 7.765], [7.65, 5.815, 6.909], [4.055, 0.388, 8.344], [0.745, 3.134, 7.766], [2.086, 1.829, 9.787], [5.813, 6.615, 21.027], [9.342, 1.563, 18.727], [4.916, 10.156, 16.498], [6.433, 7.072, 15.147], [5.812, 2.731, 22.5], [7.542, 7.78, 18.258], [4.062, 4.027, 22.13], [1.361, 4.322, 14.365], [2.313, 2.732, 22.503], [7.564, 9.278, 22.128], [0.563, 0.248, 20.742], [7.562, 2.777, 20.546], [8.719, 1.219, 16.117], [5.815, 7.983, 22.498], [5.812, -0.076, 22.552], [1.487, 8.225, 13.991], [4.061, 2.776, 20.546], [5.373, 2.05, 14.555], [4.063, 9.278, 22.128], [7.845, 6.64, 16.626], [7.56, 4.027, 22.13], [10.933, 2.796, 18.436], [6.143, 1.198, 16.273], [2.23, 1.963, 18.967], [4.063, 0.249, 20.738], [5.776, 1.583, 18.819], [9.311, 6.614, 21.028], [0.566, 8.028, 20.542], [10.454, 4.408, 17.558], [5.958, 8.471, 16.672], [0.563, 9.275, 22.129], [0.658, 9.608, 18.381], [4.064, 5.5, 20.741], [2.437, 4.871, 15.882], [2.378, 6.755, 18.94], [2.312, 6.613, 21.026], [7.491, 5.547, 14.283], [7.354, 8.564, 14.224], [7.715, 3.731, 17.195], [9.313, 7.982, 22.499], [9.312, -0.076, 22.557], [8.953, 1.834, 14.228], [3.919, 4.362, 17.958], [3.888, 9.399, 17.979], [0.564, 2.775, 20.548], [0.702, 7.706, 18.397], [9.761, 10.365, 17.242], [7.5, 1.972, 17.716], [3.468, 1.379, 16.758], [5.814, 1.364, 21.028], [4.064, 8.027, 20.544], [2.312, 5.173, 22.553], [5.812, 5.173, 22.555], [4.073, 7.477, 18.093], [2.312, 1.364, 21.03], [9.314, 2.733, 22.503], [5.824, 6.927, 18.91], [2.037, 7.832, 16.68], [9.309, 5.173, 22.556], [7.561, 5.5, 20.74], [9.355, 6.999, 18.822], [7.566, 8.028, 20.543], [2.312, 7.982, 22.497], [7.565, 0.252, 20.74], [2.314, 10.423, 22.556], [4.032, 2.508, 18.457], [0.562, 4.027, 22.132], [4.768, 3.632, 15.618], [8.083, 9.679, 17.97], [10.225, 8.821, 15.996], [9.315, 1.365, 21.031], [0.56, 5.5, 20.742], [2.882, 9.806, 13.4], [7.367, 9.54, 11.775], [1.112, 3.116, 11.814], [9.126, -0.005, 13.498], [0.77, 1.514, 16.827], [7.254, 4.129, 13.213], [10.548, 5.948, 15.03], [9.03, 4.965, 16.18], [2.123, 2.317, 14.655], [10.497, 7.003, 13.552]]}, "run_times": ["melt and quench of 2 cells with the learned potential PET-MAD, 64 runs (154 atoms): 1,962 to 5,348 s each on 4 vCPUs (AMD EPYC, Intel Xeon).", "r²SCAN relaxation, 128 runs (154 atoms): 89 to 797 s each on 16 vCPUs (AMD EPYC, Intel Xeon).", "HSE06 single point, 4 runs (154 atoms): 390 to 873 s each on 16 vCPUs (AMD EPYC, Intel Xeon)."]}